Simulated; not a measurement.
{"formula": "RbK5I6", "space_group": "C2/m", "property": "refractive index and optical absorption", "method": {"name": "r²SCAN with spin–orbit coupling, by independent particles, with the shift that would give HSE06's gap without the coupling, and without excitons, local fields or phonons", "program": "dft", "known_error": "In our tests it missed 15 measured gaps of compounds of Tl, Pb or Bi by 0.4 eV on average, mostly too low, and eight refractive indices were 4% too high."}, "notes": ["Each transition is smeared by 0.1 eV, which limits how well an onset is placed.", "The onsets rest on HSE06's gap, which is too narrow in such halides, and leave out excitons, which lower a real edge and so take back part of that error. In our tests on five, that gap lay from 1.5 eV under the measured edge of absorption to 0.3 above it.", "The remaining notes are on the crystal's structure and ground state.", "The gap of a halide in r²SCAN+rVV10 is typically 25 to 35% too narrow, by our tests.", "With spin–orbit coupling a gap in r²SCAN+rVV10 is usually too narrow, so it needn't be nearer the real one than the gap without."], "structure": {"cell": {"a": 8.644, "b": 14.969, "c": 8.642, "beta": 109.49}, "sites": [["Rb", "2a", 0, 0, 0], ["K", "2d", 0, 0.5, 0.5], ["K", "4g", 0, 0.3327, 0], ["K", "4h", 0, 0.1646, 0.5], ["I", "4i", 0.256, 0, 0.7467], ["I", "8j", 0.2449, 0.3299, 0.7457]], "relaxed_in": "r²SCAN+rVV10", "starting_structure": "a calculated one from the Alexandria database"}, "values": {"refractive_index_at_long_wavelengths": 1.72, "electronic_permittivity": 2.96, "refractive_index_at_589_nm": 1.76, "birefringence_at_long_wavelengths": 0.0, "birefringence_at_589_nm": 0.0, "abbe_number": 26, "onset_of_direct_absorption_at_1_per_μm_eV": 4.73, "onset_above_band_gap_eV": 0.04, "onset_of_direct_absorption_at_10_per_μm_eV": 5.71, "direct_absorption_at_589_nm_per_μm": 0, "efficiency_of_an_ideal_solar_cell_0.5_μm_thick_by_direct_absorption_percent": 0.0}, "ground_state": {"method": "r²SCAN+rVV10", "program": "dft", "energy_above_hull_meV_per_atom": 1, "magnetic_order": "none"}, "notes_on_the_results": {"notes": ["Every transition is moved up by 0.36 eV, which without the coupling would make the least direct gap 5.00 eV, as in HSE06. The coupling narrows r²SCAN's least direct gap by 0.31 eV, to 4.33 eV, which the shift makes 4.69 eV. It narrows r²SCAN's band gap by 0.31 eV, and the same change turns the 5.00 eV in HSE06 into 4.69 eV.", "Up to 12 eV, the mean ε₂, smoothed by 0.1 eV, has peaks of 5.0 at 7.0 eV and 4.9 at 8.5 eV.", "Without the coupling, by the same functional and shift, absorption would reach 1 per μm at 5.02 eV, which is 0.02 eV above its band gap of 5.00 eV; the index at 589 nm would be 1.76; the Abbe number would be 27.2; a film's efficiency would be 0.0%."]}, "run_times": {"this_property": ["r²SCAN single point (12 atoms, 3×3×3 k-mesh): 18 s on 4 vCPUs (Intel Xeon).", "r²SCAN single point (12 atoms, 100 k-points): 18 s on 16 vCPUs (Intel Xeon).", "r²SCAN single point with band energies (12 atoms, 3×3×3 k-mesh, bands at 75 k-points): 16 s on 16 vCPUs (Intel Xeon).", "r²SCAN single point with band energies (12 atoms, 3×3×3 k-mesh, bands at 5 k-points): 19 s on 4 vCPUs (Intel Xeon).", "HSE06 single point with band energies (12 atoms, 18 k-points, bands at 4 k-points): 13 s on 16 vCPUs (AMD EPYC).", "r²SCAN+SOC single point with band energies (12 atoms, 3×3×3 k-mesh, with a search for the band edges over many further k-points): 27 s on 16 vCPUs (Intel Xeon).", "r²SCAN+SOC single point with independent-particle optics (12 atoms, 60 k-points, 480-point k-mesh for the optics, 330 bands): 16 min on 16 vCPUs (Intel Xeon).", "r²SCAN single point with independent-particle optics (12 atoms, 60 k-points, 480-point k-mesh for the optics, 165 bands): 1.9 min on 16 vCPUs (Intel Xeon).", "r²SCAN single point with independent-particle optics (12 atoms, 36 k-points, 165 bands, k·p interpolation between the k-points): 3.7 min on 4 vCPUs (Intel Xeon).", "Together these used 5.3 vCPU-hours."]}}